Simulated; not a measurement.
{"formula": "GeO2", "space_group": "Pbcn", "property": "large polarons", "method": {"name": "r²SCAN, by Fröhlich's model and Feynman's solution of it, from the band masses, the Born charges and the vibrations at Γ", "program": "dft", "known_error": "In our tests on six simple semiconductors and halides, the electrons' coupling lay within 20% of the value that follows from measurements in five (listed by Devreese, arXiv:cond-mat/0004497) and was half of it in CuCl (whose measured phonon we took from memory), and holes, edges of d or f bands and compounds of Pb, Bi or Po weren't tested."}, "notes": ["Masses are in electron masses, at the polar phonons' energy from each band edge, and α is the Fröhlich coupling. The model leaves out short-range forces, which can trap a carrier whatever its α.", "Here k is in the reciprocal vectors of the cell that is given.", "The remaining notes are on the crystal's structure and ground state.", "The gap in r²SCAN is typically 20 to 30% too narrow, by our tests."], "structure": {"cell": {"a": 4.311, "b": 5.326, "c": 4.771}, "sites": [["Ge", "4c", 0, 0.1578, 0.25], ["O", "8d", 0.2319, 0.1133, 0.5793]], "relaxed_in": "r²SCAN", "starting_structure": "a calculated one from the Materials Project"}, "values": {"electron_frohlich_coupling": 1.04, "electron_polaron_binding_meV": 93, "electron_polaron_mass_m_e": 0.31, "hole_frohlich_coupling": 3.67, "hole_polaron_binding_meV": 344, "hole_polaron_mass_m_e": null, "mean_longitudinal_polar_phonon_meV": 88}, "ground_state": {"method": "r²SCAN", "program": "dft", "energy_above_hull_meV_per_atom": 36, "magnetic_order": "none"}, "notes_on_the_results": {"notes": ["ε∞ is 4.11 and ε₀ is 13.0, and 1/ε∞ − 1/ε₀, as a mean over directions, is 0.167. The longitudinal polar modes that screen most lie between 58 and 100 meV.", "Electrons, at Γ: the conductivity mass is 0.26, and α uses ⟨√m⟩² = 0.25. Summed over the polar modes, α is 1.04, and with a mean phonon of 88 meV the length √(ħ/2mω) is 13.2 Å. The polaron is bound by 93.1 meV, and its mass is 0.31.", "Holes, at Γ: the conductivity mass is 2.7, and α uses ⟨√m⟩² = 3.2. Summed over the polar modes, α is 3.67, and with a mean phonon of 89 meV the length √(ħ/2mω) is 3.7 Å. The polaron is bound by 344 meV, and its mass is 11. With the band's anisotropy, the coupling adds to the polaron's mass, to first order, as α = 6.15 would in a round band. By direction and band, the masses run from about 0.34 to 11 or more, so one mass stands for them only roughly. The polaron's mass counts as no value, since at so strong a coupling it rises steeply with any error in α, and the carrier may trap itself. Many carriers would lie further from the edge than the band was followed, so the conductivity mass and the polaron's mass are rough. Another valley at a point near k = (0.37, 0, 0), 0.08 eV further from the gap, is left out.", "Each band within 0.12 eV of an edge is calculated out to 0.4 Å⁻¹ from it, and interpolated smoothly between the calculated directions. The conductivity mass is from the carriers' mean squared speed in those bands, by Boltzmann's weights. Their kT is set to two fifths of the phonons' energy, so that a parabolic band's current would be carried at that energy.", "For the coupling and the range of masses, a band is taken as a parabola in each direction, which understates α and the polaron's mass where it flattens further out. Where it doesn't reach the phonons' energy, the parabola is fitted where it comes nearest to that, and is rough. In the coupling, a split-off band counts by its Boltzmann factor at 300 K, or is left out if it's over 0.04 eV away and flat in some direction. A polaron's mass is the conductivity mass times the factor that Feynman's whole solution gives for the ellipsoid that best fits its band.", "The remaining notes are on the crystal's structure and ground state.", "The crystal lies 36 meV per atom above another structure of this formula, one from the Materials Project in space group P4_2/mnm."]}, "run_times": {"this_property": ["r²SCAN DFPT Γ-point phonons, permittivity and Born charges with their ground state (12 atoms, 150 k-points, 600-point k-mesh for the field's response in a reduced basis): 96 s on 16 vCPUs (AMD EPYC).", "r²SCAN single point with band energies, 4 runs (12 atoms, 96 k-points): from 3 s (bands at 7 k-points) to 5 s (bands at 56 k-points) on 4 vCPUs (AMD EPYC), summing to 16 s.", "Together these used 27 vCPU-minutes."]}}